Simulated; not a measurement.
{"formula": "Cu2CdSiTe2S2", "space_group": "C2", "property": "Pockels effect", "method": {"name": "r²SCAN perturbation theory for χ⁽²⁾, the Raman tensors, the Born charges and the vibrations at Γ, in a clamped cell at 0 K and at low optical frequency", "program": "The DFT code, with our own scripts for combining those by Veithen, Gonze and Ghosez's formula", "known_error": "In our tests on three crystals whose gaps in r²SCAN are under 1.5 eV, CdSe's r was 0.9 times the measured one, GaAs's 1.4 times, and CuCl's had the wrong sign."}, "notes": ["r is in Voigt's notation, with x along a, y along b and z normal to both. Symmetry gives the entries that aren't listed, and all change sign in the inverted crystal.", "Each largest value is over all polarisations of the light and directions of the field. The field's sense, which isn't given, is the one that makes r positive, and its parts' signs follow that.", "A field E changes the refractive index n by −n³rE/2.", "Copper's filled 3d levels lie too high in r²SCAN, which often makes the gap far too narrow, so the electrons' response may be several times too large.", "The electrons' and the ions' parts are given for the six largest entries only.", "The values leave out spin–orbit coupling.", "The remaining notes are on the crystal's structure and ground state.", "r²SCAN puts Cu's and Ag's filled d levels too high, so such a compound's gap is typically 0.6 to 1.1 eV too narrow, and can close."], "values": {"largest_r_pm_per_V": 5.43, "largest_n3r_pm_per_V": 145, "largest_n3r_over_the_permittivity_along_the_field_pm_per_V": 12.6, "of_the_largest_r": {"light_polarised": "at θ = 44° from z and φ = 62° from x", "field": "at θ = 46° from z and φ = 68° from x", "electrons_part_pm_per_V": 4.24, "ions_part_pm_per_V": 1.19, "clamped_permittivity_along_the_field": 11.5, "vibrations_that_give_most": [{"frequency_cm-1": 250, "part_pm_per_V": 0.37, "kinetic_energy": "87% on S"}, {"frequency_cm-1": 242, "part_pm_per_V": 0.36, "kinetic_energy": "58% on S, 21% on Si and 16% on Te"}, {"frequency_cm-1": 150, "part_pm_per_V": 0.31, "kinetic_energy": "67% on Te and 27% on Cu"}]}, "r_pm_per_V": {"r32": 3.58, "r43": 3.15, "r63": 2.42, "r52": 2.31, "r22": 2.2, "r41": 1.98, "r12": -1.11, "r61": -0.74}, "electrons_parts_pm_per_V": {"r32": 2.56, "r43": 2.65, "r63": 1.77, "r52": 1.8, "r22": 1.53, "r41": 1.89}, "ions_parts_pm_per_V": {"r32": 1.02, "r43": 0.49, "r63": 0.65, "r52": 0.52, "r22": 0.67, "r41": 0.09}, "refractive_indices_for_light_polarised": {"at θ = 50° from z and φ = 180° from x": 2.893, "along b": 2.958, "at θ = 40° from z and φ = 0° from x": 3.018}}, "structure": {"cell": {"a": 12.281, "b": 5.805, "c": 5.792, "beta": 115.89}, "sites": [["Cu", "4c", 0.25, 0, 0.3014], ["Cd", "2a", 0, 0.4802, 0], ["Si", "2b", 0, 0.0436, 0.5], ["Te", "4c", 0.1387, 0.7884, 0.8628], ["S", "4c", 0.126, 0.2372, 0.4034]], "relaxed_in": "r²SCAN", "starting_structure": "a calculated one from the Open Quantum Materials Database"}, "ground_state": {"method": "r²SCAN", "program": "dft", "energy_above_hull_meV_per_atom": 58, "magnetic_order": "none"}, "notes_on_the_results": {"notes": ["The electrons' response keeps r²SCAN's own gap, which is about 1.0 eV on its k-mesh, though a mesh can miss the band edges. The cell is clamped, as above its acoustic resonances, so the part that a piezoelectric strain adds is left out.", "The product n³r is largest for about the same light and field as r.", "The ratio of n³r to the clamped permittivity along the field is largest for about the same light and field as r."]}, "run_times": {"this_property": ["r²SCAN DFPT Raman tensors and χ⁽²⁾ with their ground state (8 atoms, 4×4×4 k-mesh, 9×9×9 k-mesh for the density and further k-points of its own for the field's response): 11 min on 16 vCPUs (AMD EPYC).", "r²SCAN DFPT Γ-point phonons, permittivity and Born charges with their ground state (8 atoms, 135 k-points, 476-point k-mesh for the density and further k-points of its own for the field's response): 2.2 min on 16 vCPUs (AMD EPYC).", "Together these used 3.5 vCPU-hours."]}}